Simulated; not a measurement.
{"material": "amorphous Ga₅₉Sn₃₃In₈ oxide", "family": "amorphous oxide semiconductors", "design": {"base": "Ga", "second": "In", "second_percent": 8, "third": "Sn", "third_percent": 33, "fourth": null, "fourth_percent": 0}, "nominal_atomic_percent": {"Ga": 22.14, "In": 3.0, "O": 62.48, "Sn": 12.38}, "method": "One cell of this glass, which learned potentials quenched from the melt and DFT then relaxed. One cell's values scatter about the glass's. Springs kept the hot anions from pairing. So fast a quench leaves more disorder than a real glass has, and the composition may really crystallise or unmix. VASP then calculated the cells in r²SCAN+rVV10 at one k-point, without spin. A cell counts as relaxed if no force is over 0.15 eV/Å. A learned potential proposes how the ions follow a strain or a field, and directions in which it slides are pinned. That can leave one cell's modulus a fifth too high. The moduli are Voigt's averages, an upper bound. Neighbours are counted within 1.32 times the cation's usual distance to its three nearest anions, and their means are over the cations. The mean bond length averages each kind of bond's median. The formation energy is from the elements' crystals and molecules, whose runs had their own cutoff and k-meshes, with no correction. The electrons' responses are plain r²SCAN's. ε∞ is from our DFT code, by perturbation theory on a 3×3×3 mesh, with the cells as VASP had relaxed them. The ions' part of κ is VASP's, with Born charges from a finite field at one k-point. The spectrum is VASP's, of independent electrons on a 3×3×3 mesh, with the empty bands raised by HSE06's shift. Tauc's line is fitted where α is 30,000 to 200,000 per cm, and no gap is given where it ends well below the cells' lowest transitions. The index is at 633 nm, from our DFT code's ε∞, with that spectrum's dispersion.", "check_against_measurements": {"summary": "Against measurements on dense films and bulk glasses of oxides and oxynitrides, this method's mean error, and its root-mean-square error in a change, were: density 1% low and 5% (45 cases); Young's modulus 18% low and 21% (29 cases); index 1% high and 3% (34 cases); dielectric constant κ 3% low and 37% (76 cases); Tauc gap 13% low and 23% (31 cases, and 1 with no value). Over amorphous materials of all sorts, they were 1% high and 2% for 50 bond lengths, and 1% high and 13% for 53 coordination numbers. No formation energy or thermal conductivity was compared. Those cases had ε∞ from VASP's finite field at one k-point, so the index and κ with our DFT code's ε∞ haven't been compared with measurements.", "properties": {"density": {"bar": "met", "least_change_taken_as_resolved": "12%"}, "Young's modulus": {"bar": "missed, with an error in a change of 21% (23% among films), against a bar of 11% and 64% for predicting no change", "least_change_taken_as_resolved": "26%"}, "refractive index": {"bar": "missed, with an error in a change of 4.1% among films, against a bar of 3.5% and 19% for predicting no change", "least_change_taken_as_resolved": "7%"}, "dielectric constant κ": {"bar": "missed, with an error in a change of 37% (45% among films), against a bar of 15% and 90% for predicting no change", "least_change_taken_as_resolved": "57%"}, "mean bond length": {"bar": "missed, with an error in a change of 2.7% among films, against a bar of 2% and 22% for predicting no change", "least_change_taken_as_resolved": "4%"}, "mean coordination number": {"bar": "missed, with an error in a change of 13% (15% among films), against a bar of 10% and 69% for predicting no change", "least_change_taken_as_resolved": "17%"}}}, "atoms_in_the_cell": {"Ga": 23, "In": 3, "O": 65, "Sn": 13}, "density_g_per_cm3": 5.975, "youngs_modulus_gpa": 129.299, "mean_coordination": 5.231, "mean_bond_length_angstrom": 1.981, "formation_energy_ev_per_atom": -1.894, "static_dielectric_constant": 13.068, "refractive_index": 2.038, "bulk_modulus_gpa": 107.708, "shear_modulus_gpa": 49.733, "electronic_dielectric_constant": 3.988, "hse06_gap_between_levels_at_gamma_ev": 2.58, "failures": [], "structure_from_the_learned_potential": {"cubic_cell_side_angstrom": 10.821, "positions_angstrom": {"Ga": [[3.687, 9.249, 4.315], [1.018, 8.377, 6.211], [3.137, 1.489, 0.033], [4.033, 7.744, 7.013], [8.983, 0.851, 8.233], [5.184, 1.021, 3.699], [1.222, 0.127, 8.138], [7.71, 3.574, 8.919], [0.248, 2.553, 9.992], [5.918, 10.339, 6.258], [9.291, 6.272, 8.567], [4.968, 4.115, 9.424], [8.659, 2.012, 2.128], [2.463, 4.605, 1.281], [3.303, 3.484, 4.439], [1.673, 4.952, 8.911], [2.405, 6.21, 4.81], [4.674, 6.801, 2.53], [8.511, 9.106, 7.05], [1.849, 0.573, 4.789], [5.912, 0.827, 9.103], [5.318, 4.617, 6.277], [7.148, 8.76, 3.47]], "In": [[6.845, 6.013, 0.305], [0.271, 0.087, 1.455], [7.87, 2.36, 5.498]], "O": [[6.392, 10.413, 10.34], [10.636, 1.06, 8.931], [4.664, 2.098, 9.628], [4.079, 3.042, 6.131], [3.681, 0.092, 1.02], [6.034, 1.176, 1.967], [6.177, 1.058, 5.242], [2.09, 4.607, 3.082], [6.741, 9.361, 7.613], [7.827, 5.413, 9.23], [7.597, 9.492, 5.149], [0.354, 6.242, 1.822], [3.395, 6.139, 1.167], [8.293, 7.297, 7.441], [0.322, 0.086, 3.573], [7.362, 9.411, 1.695], [5.71, 5.22, 2.103], [0.899, 3.325, 8.328], [8.811, 0.591, 6.427], [10.174, 3.335, 2.106], [4.699, 2.827, 3.431], [9.477, 3.552, 10.243], [6.023, 3.829, 7.903], [3.419, 7.521, 3.677], [3.301, 4.058, 8.616], [8.795, 3.292, 7.382], [1.863, 1.082, 6.662], [8.435, 5.874, 1.622], [10.807, 5.682, 7.74], [5.046, 8.044, 1.063], [1.193, 4.616, 5.449], [5.186, 6.049, 9.802], [10.146, 6.704, 10.143], [6.819, 4.232, 5.141], [1.838, 2.319, 4.137], [6.383, 3.807, 10.694], [10.326, 9.26, 0.377], [7.451, 3.355, 2.479], [2.28, 8.783, 0.128], [8.967, 9.874, 8.82], [7.555, 1.681, 9.01], [5.424, 9.687, 3.326], [2.015, 9.577, 5.273], [9.987, 2.896, 5.156], [2.42, 7.111, 6.528], [2.531, 0.947, 9.13], [3.525, 0.27, 4.023], [3.988, 5.195, 4.897], [8.525, 1.147, 3.745], [5.403, 6.444, 6.968], [7.421, 7.85, 10.156], [2.102, 6.665, 9.361], [4.668, 9.031, 5.868], [4.496, 8.304, 8.738], [1.244, 1.644, 0.508], [3.639, 3.219, 0.827], [1.003, 9.103, 8.156], [9.315, 5.442, 4.129], [9.133, 0.751, 0.878], [0.787, 7.207, 4.656], [10.125, 9.155, 6.071], [9.21, 8.705, 3.318], [1.145, 4.374, 10.766], [6.489, 7.041, 3.548], [4.955, 0.558, 7.568]], "Sn": [[7.403, 5.197, 3.44], [5.554, 3.153, 1.634], [10.066, 5.012, 0.705], [10.603, 3.934, 6.769], [0.731, 8.14, 9.982], [0.389, 3.683, 3.786], [10.205, 7.029, 3.318], [8.315, 9.665, 10.758], [3.49, 2.034, 7.714], [6.429, 7.445, 8.434], [9.422, 10.394, 4.589], [5.437, 10.085, 1.287], [3.701, 7.437, 10.446]]}}, "structure_relaxed_by_dft": {"cubic_cell_side_angstrom": 10.799, "positions_angstrom": {"Ga": [[3.671, 9.236, 4.306], [1.011, 8.34, 6.208], [3.138, 1.492, 0.037], [4.01, 7.731, 7.014], [8.97, 0.818, 8.232], [5.194, 1.016, 3.692], [1.214, 0.119, 8.117], [7.695, 3.568, 8.914], [0.254, 2.553, 9.98], [5.903, 10.32, 6.244], [9.267, 6.253, 8.521], [4.954, 4.114, 9.406], [8.629, 1.996, 2.104], [2.44, 4.612, 1.267], [3.292, 3.477, 4.41], [1.657, 4.959, 8.867], [2.398, 6.189, 4.796], [4.66, 6.773, 2.547], [8.487, 9.08, 7.032], [1.833, 0.577, 4.779], [5.889, 0.806, 9.068], [5.304, 4.61, 6.26], [7.139, 8.735, 3.481]], "In": [[6.816, 6.023, 0.319], [0.291, 0.073, 1.451], [7.863, 2.367, 5.494]], "O": [[6.384, 10.385, 10.32], [10.617, 1.043, 8.943], [4.656, 2.095, 9.615], [4.057, 3.042, 6.108], [3.686, 0.096, 1.034], [6.061, 1.177, 1.947], [6.185, 1.071, 5.239], [2.078, 4.621, 3.075], [6.724, 9.368, 7.633], [7.802, 5.419, 9.223], [7.575, 9.469, 5.167], [0.36, 6.236, 1.786], [3.383, 6.143, 1.167], [8.259, 7.264, 7.388], [0.326, 0.065, 3.564], [7.362, 9.383, 1.703], [5.697, 5.205, 2.098], [0.906, 3.297, 8.297], [8.815, 0.604, 6.415], [10.147, 3.332, 2.079], [4.689, 2.815, 3.402], [9.435, 3.536, 10.21], [6.013, 3.817, 7.883], [3.392, 7.51, 3.667], [3.287, 4.063, 8.583], [8.772, 3.33, 7.355], [1.83, 1.099, 6.642], [8.419, 5.879, 1.628], [0.01, 5.668, 7.717], [5.047, 8.029, 1.076], [1.206, 4.598, 5.436], [5.164, 6.043, 9.789], [10.117, 6.683, 10.109], [6.817, 4.23, 5.132], [1.821, 2.315, 4.086], [6.387, 3.801, 10.669], [10.304, 9.213, 0.41], [7.441, 3.355, 2.474], [2.262, 8.785, 0.157], [8.979, 9.816, 8.812], [7.534, 1.666, 8.971], [5.42, 9.676, 3.332], [2.012, 9.556, 5.281], [9.976, 2.868, 5.137], [2.405, 7.065, 6.533], [2.528, 0.931, 9.114], [3.523, 0.289, 4.035], [4.007, 5.196, 4.857], [8.511, 1.137, 3.73], [5.384, 6.43, 6.968], [7.411, 7.839, 10.14], [2.098, 6.662, 9.372], [4.663, 9.0, 5.855], [4.482, 8.308, 8.738], [1.251, 1.647, 0.527], [3.635, 3.239, 0.81], [1.003, 9.067, 8.145], [9.326, 5.407, 4.108], [9.127, 0.738, 0.852], [0.777, 7.189, 4.638], [10.108, 9.141, 6.067], [9.188, 8.681, 3.334], [1.124, 4.359, 10.724], [6.479, 7.016, 3.561], [4.914, 0.562, 7.535]], "Sn": [[7.395, 5.183, 3.438], [5.547, 3.147, 1.617], [10.024, 5.007, 0.684], [10.593, 3.909, 6.746], [0.723, 8.123, 9.97], [0.375, 3.685, 3.763], [10.189, 7.013, 3.29], [8.306, 9.642, 10.745], [3.465, 2.046, 7.696], [6.415, 7.434, 8.422], [9.405, 10.376, 4.59], [5.442, 10.065, 1.291], [3.69, 7.444, 10.438]]}}, "run_times": ["r²SCAN response to a field in our DFT code, 4 runs (96 to 104 atoms): 27 to 31 s each on one H100."]}